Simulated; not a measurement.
{"formula": "ZrZn2", "space_group": "Fd-3m", "property": "relaxed structure and ground state", "method": {"name": "optB86b-vdW", "program": "VASP 6.6.1", "in_general": "The crystal is relaxed with density functional theory in VASP, a plane-wave PAW code, using optB86b-vdW, a nonlocal van der Waals functional, with spin. DFT starts from a learned potential's guess (PET-MAD or PET-OMat) where that lies near the starting structure, and from the starting structure too where the guess goes far. A few collinear magnetic orders are tried wherever a moment survives, and the relaxation keeps the starting symmetry unless such an order lowers it. All this is at 0 K, for perfectly ordered crystals, without zero-point energy, spin–orbit coupling or a Hubbard U. VASP gives the energies, forces and stresses, and our own optimiser moves the atoms and the cell, with the stress corrected for the finite cutoff."}, "structure": {"origin_choice": 2, "cell": {"a": 7.335}, "sites": [["Zr", "8a", 0.125, 0.125, 0.125], ["Zn", "16d", 0.5, 0.5, 0.5]], "relaxed_in": "optB86b-vdW", "starting_structure": "a measured one from the Crystallography Open Database", "before_relaxation": {"space_group": "Fd-3m", "origin_choice": 2, "cell": {"a": 7.397}, "sites": [["Zr", "8a", 0.125, 0.125, 0.125], ["Zn", "16d", 0.5, 0.5, 0.5]]}}, "values": {"volume_Å3_per_atom": 16.44, "density_g_per_cm3": 7.47, "formation_energy_eV_per_atom": -0.314, "band_gap_eV": 0.0, "magnetic_order": "ferromagnetic", "net_spin_moment_μB_per_formula_unit": 0.83, "largest_atomic_spin_moment_μB": 0.5}, "measured": ["Measured at an unlisted temperature: a = 7.397 Å (Schreurs et al., Materials Research Bulletin 24, 1141, 1989; COD 1540924). The relaxed volume is 2.5% smaller."], "notes_on_the_results": {"notes": ["Relaxed ZrZn₂: space group Fd-3m, 6 atoms in the primitive cell, 16.44 Å³ per atom, 7.47 g/cm³", "Neighbours: Zr has 12 Zn at 3.04 Å and 4 Zr at 3.18 Å. Zn has 6 Zn at 2.59 Å and 6 Zr at 3.04 Å [icosahedron].", "Formation energy: −0.314 eV per atom, from hcp Zr (space group P6_3/mmc) and hcp Zn (space group P6_3/mmc).", "Magnetism: ferromagnetic, with a net moment of 0.83 μB per formula unit (μ₀M = 0.196 T). The moments within atomic spheres, whose radii are about 0.4 of each atom's shortest bond and so grow with it, are Zr 0.50 μB.", "This is the lowest state found from seven collinear starts. On the structure relaxed from parallel spins, rougher runs with fewer k-points give the states these energies in meV per Zr, by the share of Zr–Zr pairs that are opposed: parallel, 0; 1/4 at 3.18 Å and 7/12 at 6.08 Å (0.3 μB on Zr), +18.6; 1/4 at 3.18 Å and 3/4 at 6.08 Å (0.3 μB on Zr), +21; no moments, +31. With each relaxed and with the full k-points, the best other state of short period lies 23 meV per Zr higher. An order that turns over less often, as with two layers up and two down, or unevenly, as with one spin in four, lies closer to parallel spins, at +18.6 meV per Zr in the rougher runs, but isn't counted as the best other state.", "Band gap (optB86b-vdW): none, so it is a metal. The density of states at the Fermi level, averaged over about 0.1 eV, is 0.68 per eV per atom. Its spin polarisation is 50%, in favour of the minority spin."]}, "run_times": {"this_calculation": ["VASP, optB86b-vdW single point, 10 runs: from 21 s (6 atoms, 6×6×6 k-mesh, light settings) to 4.3 min (12 atoms, 256 k-points, spin-polarised) on 16 vCPUs, summing to 13 min.", "VASP, optB86b-vdW single point (24 atoms, 108 k-points, spin-polarised, light settings): 4.4 min on 32 vCPUs (AMD EPYC).", "The learned potential PET-OMat, finite-difference Hessian to precondition DFT's relaxation, 2 runs: 10 s (12 atoms) and 12 s (6 atoms) on 4 vCPUs (AMD EPYC).", "VASP, optB86b-vdW relaxation, 2 runs (spin-polarised, 3 steps): 2.2 min (6 atoms, 6×6×6 k-mesh) and 11 min (12 atoms, 256 k-points) on 16 vCPUs.", "VASP, optB86b-vdW single point with band energies (6 atoms, 8×8×8 k-mesh, bands at 51 k-points, spin-polarised): 95 s on 16 vCPUs (AMD EPYC).", "Together these used 9.8 vCPU-hours."]}}